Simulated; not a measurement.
{"conductor": "Al (fcc)", "boundary": "Σ3 (552)/(112)[1-10] asymmetric tilt boundary", "disorientation_deg": 60.0, "series": ["The resistance of grain boundaries in Al (fcc): the misorientation of the (111) twin, on other planes through [1-10]", "The resistance of the Σ3 (552)/(112)[1-10] asymmetric tilt boundary in cubic conductors"], "method": "Landauer transmission at zero bias between two semi-infinite perfect crystals, from plane-wave PAW DFT in our DFT code, in r²SCAN, PBEsol and LAK (the meta-GGA of Lebeda, Aschebrock and Kümmel), all on one structure. The junction's potential comes from a slab of 197 atoms, with about 15 Å or more of each crystal, k-points that span 38 Å or more, a Gaussian smearing of 0.1 eV and no search for lower electronic states. Each crystal's potential comes from a bulk run of its own. The plane waves fade out smoothly around 300 eV in r²SCAN, 300 eV in PBEsol and 570 eV in LAK. The conductance per area, G, is averaged over the electrons' energies at 300 K, with the atoms at rest, and is summed over 478 inequivalent k-points in r²SCAN, which the program refined. With G₁ and G₂ the perfect crystals' ballistic conductances, the specific resistance is 1/G − (1/G₁ + 1/G₂)/2, a formula that takes the arriving electrons' directions to be randomised. 1 fΩ m² is 10⁻¹⁵ Ω m². In r²SCAN, PBEsol and LAK we left out the program's second self-consistent run, at 300 K and on refined k-points.", "structure_found_by": "The clean boundary is flat, ordered and at 0 K. 817 trials on interatomic potentials, ranked by the learned potential PET-MAD, proposed its forms. r²SCAN relaxed the best in a periodic bicrystal, whose boundaries are about 18 Å apart, and this is the lowest that ended soundly, or the simplest that ties with it. It was then set between two perfect crystals at r²SCAN's lattice, which were held at the offset of that bicrystal's grains, and r²SCAN relaxed the 24 Å between them again, in a slab with about 7 Å or more of each.", "tests": "On 15 ordered grain boundaries in 11 conductors, 25 Å of each crystal in the slab changed the resistance by at most 0.5%. Relaxing a region about 10 Å thicker around each of those boundaries changed its resistance by at most 2%. As a second code, SIESTA with TBtrans repeated 200 of our smaller ordered boundaries in PBEsol, on the same structures and by the same formula. Of those, 95 had a guest, and 183 were drawn at random. It gave no result on 2 more. Our DFT code's whole resistance differed from SIESTA's by a median 1.3%, and by at most 20%.", "lab_check": "This method missed its lab check. As a share of what measured polycrystals show for each boundary crossed, which is itself uncertain by up to twofold, the median resistance of clean coincidence boundaries was about 90% in Al, 20% in Cu and 20% in Ni. Against less certain measurements it was about 50% in Au and 80% in Mo. Aluminium's coherent twin resisted 9 times as much as in its one measurement, in each of two programs. Earlier studies by this method missed too, as real boundaries in bulk metals resisted more than the calculated ones.", "results": {"r²SCAN": {"specific_resistance_fOhm_m2": 0.217, "conductance_per_fOhm_m2": 1.072, "perfect_crystal's_ballistic_conductance_per_fOhm_m2": {"lower grain": 1.38, "upper grain": 1.42}, "percent_of_channels_reflected": {"lower grain": 22.3, "upper grain": 24.3}, "percent_that_must_reflect_for_want_of_a_channel_at_the_same_wavevector_of_this_cell": {"lower grain": 6.0, "upper grain": 9.0}, "program's_estimate_of_the_k_sum's_error_in_the_conductance_percent": 0.6}, "PBEsol": {"specific_resistance_fOhm_m2": 0.201, "conductance_per_fOhm_m2": 1.138, "perfect_crystal's_ballistic_conductance_per_fOhm_m2": {"lower grain": 1.46, "upper grain": 1.49}, "percent_of_channels_reflected": {"lower grain": 21.9, "upper grain": 23.8}, "percent_that_must_reflect_for_want_of_a_channel_at_the_same_wavevector_of_this_cell": {"lower grain": 6.0, "upper grain": 8.0}, "program's_estimate_of_the_k_sum's_error_in_the_conductance_percent": 0.5}, "LAK": {"specific_resistance_fOhm_m2": 0.221, "conductance_per_fOhm_m2": 1.052, "perfect_crystal's_ballistic_conductance_per_fOhm_m2": {"lower grain": 1.35, "upper grain": 1.39}, "percent_of_channels_reflected": {"lower grain": 22.1, "upper grain": 24.2}, "percent_that_must_reflect_for_want_of_a_channel_at_the_same_wavevector_of_this_cell": {"lower grain": 7.0, "upper grain": 9.0}, "program's_estimate_of_the_k_sum's_error_in_the_conductance_percent": 0.6}}, "range_across_methods_as_percent_of_their_mean": 9.1, "resistivity_that_one_such_boundary_across_a_line_every_10_nm_would_add_uOhm_cm": {"r²SCAN": 2.17, "PBEsol": 2.01, "LAK": 2.21}, "copper_calculated_likewise": {"boundary": "Σ3 (552)/(112)[1-10] asymmetric tilt boundary", "specific_resistance_fOhm_m2": {"r²SCAN": 0.095, "PBEsol": 0.0944, "LAK": 0.0979}, "this_boundary's_over_that": {"r²SCAN": 2.3, "PBEsol": 2.1, "LAK": 2.3}}, "the_boundary": {"about": "In r²SCAN, for the clean boundary in the periodic bicrystal. A bond joins atoms within 3.41 Å. An atom is disturbed if its neighbours lie, as a root mean square, over a tenth of the shortest bond from their places in either grain. So small an energy is sensitive to the k-points. ", "lattice_constants_A": [3.995, 3.995, 3.995], "energy_J_m2": 0.239, "excess_volume_A3_per_A2": 0.19, "repeat's_area_A2": 58.6, "the_boundary's_plane_is": "no mirror or glide plane", "disturbed_atoms_per_nm2": 22.2, "net_bonds_missing_per_nm2": 6.8, "shortest_distances_A": {"bicrystal": {"Al–Al": 2.72}, "bulk": {"Al–Al": 2.82}}}, "its_electrons": {"method": "r²SCAN", "percent_reflected_at_0.15_eV_below_the_Fermi_level_at_it_and_0.15_eV_above": [21, 23, 24]}, "structure": {"repeat_in_the_plane_A": [[2.8246, 0.0, 0.0], [0.0, 20.7568, 0.0]], "lower_crystal": {"fills_the_heights_below_A": 5.942, "vectors_A": [[-2.8246, 0.0, 0.0], [0.0, -20.7568, 0.0], [1.4123, -6.1502, 0.2718]], "atoms_A": [["Al", 1.412, 10.378, 9.068]]}, "atoms_between_A": [["Al", 0.0, 15.764, 6.09], ["Al", 1.412, 9.617, 6.365], ["Al", 0.0, 3.46, 6.629], ["Al", 1.412, 18.059, 6.91], ["Al", 0.0, 11.924, 7.178], ["Al", 1.412, 5.769, 7.435], ["Al", 0.0, 20.36, 7.709], ["Al", 1.412, 14.226, 7.998], ["Al", 0.0, 8.081, 8.257], ["Al", 1.412, 1.91, 8.518], ["Al", 0.0, 16.525, 8.829], ["Al", 1.412, 10.394, 9.082], ["Al", 0.0, 4.227, 9.329], ["Al", 1.412, 18.825, 9.629], ["Al", 0.0, 12.708, 9.912], ["Al", 1.412, 6.542, 10.148], ["Al", 0.0, 0.372, 10.421], ["Al", 1.412, 15.016, 10.747], ["Al", 0.0, 8.86, 10.971], ["Al", 1.412, 2.686, 11.22], ["Al", 0.0, 17.314, 11.567], ["Al", 1.412, 11.177, 11.806], ["Al", 0.0, 4.997, 12.039], ["Al", 1.412, 19.599, 12.344], ["Al", 0.0, 13.49, 12.641], ["Al", 1.412, 7.306, 12.858], ["Al", 0.0, 1.157, 13.11], ["Al", 1.412, 15.8, 13.493], ["Al", 0.0, 9.622, 13.686], ["Al", 1.412, 3.455, 13.922], ["Al", 0.0, 18.061, 14.352], ["Al", 1.412, 11.962, 14.525], ["Al", 0.0, 5.751, 14.745], ["Al", 1.412, 20.355, 15.019], ["Al", 0.0, 14.339, 15.387], ["Al", 1.412, 8.058, 15.56], ["Al", 0.0, 1.871, 15.817], ["Al", 0.0, 10.373, 16.381], ["Al", 1.412, 16.829, 16.443], ["Al", 1.412, 4.15, 16.641], ["Al", 1.412, 12.692, 17.21], ["Al", 0.0, 20.061, 17.353], ["Al", 0.0, 6.455, 17.456], ["Al", 0.0, 15.011, 18.063], ["Al", 1.412, 1.696, 18.22], ["Al", 1.412, 8.759, 18.269], ["Al", 0.0, 17.728, 18.866], ["Al", 0.0, 4.048, 19.059], ["Al", 0.0, 11.054, 19.086], ["Al", 1.412, 20.115, 19.778], ["Al", 1.412, 6.374, 19.884], ["Al", 1.412, 13.335, 19.906], ["Al", 0.0, 1.712, 20.644], ["Al", 0.0, 8.688, 20.708], ["Al", 0.0, 15.603, 20.716], ["Al", 1.412, 17.884, 21.41], ["Al", 1.412, 4.046, 21.48], ["Al", 1.412, 10.986, 21.527], ["Al", 0.0, 20.181, 22.254], ["Al", 0.0, 6.361, 22.312], ["Al", 0.0, 13.285, 22.347], ["Al", 1.412, 1.735, 23.094], ["Al", 1.412, 8.673, 23.141], ["Al", 1.412, 15.598, 23.145], ["Al", 0.0, 17.901, 23.907], ["Al", 0.0, 4.048, 23.928], ["Al", 0.0, 10.979, 23.964], ["Al", 1.412, 20.202, 24.722], ["Al", 1.412, 6.361, 24.755], ["Al", 1.412, 13.295, 24.774], ["Al", 0.0, 1.75, 25.549], ["Al", 0.0, 8.673, 25.581], ["Al", 0.0, 15.606, 25.578], ["Al", 1.412, 4.057, 26.378], ["Al", 1.412, 17.91, 26.369], ["Al", 1.412, 10.984, 26.4], ["Al", 0.0, 13.292, 27.213], ["Al", 0.0, 20.209, 27.182], ["Al", 0.0, 6.364, 27.199], ["Al", 1.412, 15.604, 28.014], ["Al", 1.412, 1.755, 28.002], ["Al", 1.412, 8.674, 28.016], ["Al", 0.0, 17.902, 28.828], ["Al", 0.0, 4.053, 28.829], ["Al", 0.0, 10.977, 28.84], ["Al", 1.412, 20.201, 29.637], ["Al", 1.412, 6.357, 29.644], ["Al", 1.412, 13.28, 29.648]], "upper_crystal": {"fills_the_heights_above_A": 30.053, "vectors_A": [[2.8246, 0.0, 0.0], [0.0, 6.9189, 0.0], [-1.4123, 2.3063, 0.8154]], "atoms_A": [["Al", 1.412, 10.967, 26.384]]}}, "run_times": ["r²SCAN relaxation between two leads, in our DFT code (141 atoms): 82 s on 32 vCPUs (AMD EPYC).", "r²SCAN transmission in our DFT code (197 atoms): 87 s on one H100.", "PBEsol transmission in our DFT code (197 atoms): 3,185 s on 32 vCPUs (Intel Xeon).", "LAK transmission in our DFT code (197 atoms): 157 s on one H100."]}